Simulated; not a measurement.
{"formula": "Ba3P2S8", "space_group": "P-3m1", "property": "lattice thermal conductivity", "of": {"temperature_K": 300}, "method": {"name": "harmonic phonons by finite displacements in r²SCAN+rVV10", "program": "Our DFT code for the forces and phonopy 4.13 for the interpolation, with our own scripts for the force constants and sums", "known_error": "In our tests of r²SCAN, 11 of 136 crystals with a measured structure had an imaginary mode, and in 7 crystals whose lowest mode was at 20i to 73i cm⁻¹, VASP's lay within 9 cm⁻¹ of it."}, "notes": ["The remaining notes are on the crystal's structure and ground state.", "The gap in r²SCAN+rVV10 is typically 20 to 30% too narrow, by our tests."], "caution": "Some of these results are doubtful; see the notes after them.", "values": {"conductivity_W_per_m_K": null}, "structure": {"cell": {"a": 6.623, "c": 8.668}, "sites": [["Ba", "1a", 0, 0, 0], ["Ba", "2d", "1/3", "2/3", 0.3688], ["P", "2d", "1/3", "2/3", 0.7828], ["S", "2d", "1/3", "2/3", 0.0149], ["S", "6i", 0.1689, 0.8311, 0.692]], "relaxed_in": "r²SCAN+rVV10", "starting_structure": "a calculated one from the Materials Project"}, "ground_state": {"method": "r²SCAN+rVV10", "program": "our DFT code", "energy_above_hull_meV_per_atom": 0, "magnetic_order": "none"}, "notes_on_the_results": {"notes": ["No conductivity was calculated, since the Boltzmann equation needs every phonon to be real.", "There are imaginary modes at 2 of the 4 wavevectors that were calculated. The lowest calculated mode is 41i cm⁻¹ at A. It has 63% of its kinetic energy on S and 34% on Ba, and moves the atoms mostly perpendicular to c. S moves furthest. So the crystal would distort at 0 K, unless zero-point motion prevents it. Heat can make such a structure stable, which harmonic phonons can't show."]}, "run_times": {"this_property": ["Our DFT code, r²SCAN+rVV10 single point (13 atoms, 144 k-points): 18 s on 4 vCPUs (AMD EPYC).", "Our DFT code, r²SCAN+rVV10 single point, 44 runs: from 15 s (13 atoms, 144 k-points) to 57 s (26 atoms, 72 k-points) on 16 vCPUs (AMD EPYC), summing to 20 min.", "Our DFT code, r²SCAN DFPT permittivity and Born charges with their ground state (13 atoms, 48 k-points, further k-points of its own for the field's response): 20 s on 16 vCPUs (AMD EPYC).", "phonopy, phonon spectrum and thermal properties from given force constants (13 atoms): 3 s on 4 vCPUs (AMD EPYC).", "phonopy, phonon density of states from given force constants (13 atoms): 2 s on 4 vCPUs (AMD EPYC).", "Together these used 5.4 vCPU-hours."]}}